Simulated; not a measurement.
{"material": "amorphous Ta₈₀Pb₂₀ oxide", "nominal_atomic_percent": {"O": 68.75, "Pb": 6.25, "Ta": 25.0}, "how_its_cells_were_made": "The learned potential PET-MAD-S 1.6 cooled 6 melts of about 96 atoms (starting temperature 4000 to 4500 K) at 87 to 98 K/ps, with its pressure corrected to DFT's, to 45% of their starting temperature, and then to 300 K in a few ps. VASP, in r²SCAN+rVV10 without spin, then relaxed each glass's atoms and volume at 0 K. Springs kept the hot anions from pairing. So fast a quench leaves more disorder than a real glass has, and the composition may really crystallise or unmix.", "cell": "Number 2 of 6. One cell's values scatter about the glass's.", "atoms_in_the_cell": {"O": 66, "Pb": 6, "Ta": 24}, "structure": {"method": "A learned potential's quench, last relaxed in r²SCAN+rVV10 by our DFT code.", "cubic_cell_side_angstrom": 11.227, "positions_angstrom": {"O": [[4.06, 5.48, 4.85], [7.75, 3.25, 5.62], [4.89, 0.81, 6.72], [3.68, 4.68, 8.7], [4.04, 7.89, 4.87], [2.63, 6.32, 2.76], [9.39, 9.65, 6.42], [4.0, 9.74, 10.87], [5.13, 3.67, 6.21], [6.99, 3.21, 1.37], [9.38, 2.43, 2.44], [3.19, 0.24, 9.07], [1.95, 5.2, 11.05], [7.08, 6.43, 5.59], [2.92, 10.19, 5.36], [6.21, 7.76, 3.27], [5.29, 1.06, 10.92], [0.07, 3.3, 4.38], [1.35, 9.39, 7.32], [4.18, 7.82, 1.73], [9.59, 5.07, 1.35], [7.3, 0.42, 2.32], [6.44, 8.65, 9.98], [9.65, 0.49, 0.61], [4.21, 4.27, 0.43], [2.49, 2.09, 11.17], [9.98, 4.62, 6.88], [6.31, 9.3, 1.26], [0.85, 5.11, 8.72], [5.4, 2.2, 4.21], [8.65, 9.37, 2.81], [9.5, 1.03, 7.97], [0.1, 10.64, 9.88], [0.09, 5.78, 3.47], [8.9, 4.8, 3.98], [1.94, 0.9, 3.86], [3.98, 9.3, 7.44], [10.14, 8.16, 8.77], [0.54, 2.83, 6.97], [1.84, 0.83, 6.66], [3.21, 3.39, 2.63], [4.96, 10.48, 3.5], [6.46, 4.37, 10.23], [4.1, 6.99, 10.17], [7.63, 7.99, 7.8], [11.05, 2.24, 9.72], [3.12, 0.06, 1.58], [7.58, 0.63, 5.73], [7.43, 4.82, 7.65], [1.28, 7.71, 5.05], [9.51, 6.88, 5.64], [1.5, 7.82, 9.86], [2.63, 3.13, 5.22], [8.82, 7.69, 11.1], [7.12, 9.28, 4.96], [1.99, 9.19, 2.98], [10.63, 0.78, 5.12], [8.19, 1.9, 10.4], [0.64, 3.63, 1.66], [6.77, 2.2, 8.0], [11.17, 7.9, 1.77], [8.58, 10.41, 9.62], [5.36, 5.04, 2.81], [6.3, 6.51, 0.67], [2.64, 6.88, 7.47], [9.35, 4.16, 9.39]], "Pb": [[10.59, 10.21, 2.26], [0.89, 5.28, 5.73], [8.32, 7.02, 2.14], [10.78, 6.29, 11.07], [6.3, 0.15, 9.04], [5.18, 5.77, 7.15]], "Ta": [[10.96, 3.72, 8.38], [2.37, 3.65, 0.93], [8.45, 5.07, 5.8], [10.33, 4.13, 2.81], [9.92, 0.77, 9.95], [4.59, 6.83, 3.35], [6.73, 9.78, 3.01], [8.13, 1.7, 1.3], [6.24, 2.16, 5.94], [0.52, 9.04, 8.94], [1.17, 7.35, 3.14], [8.12, 8.1, 6.0], [3.59, 0.44, 10.98], [1.08, 1.9, 5.25], [7.58, 3.59, 9.06], [3.07, 10.65, 3.39], [2.79, 8.32, 6.22], [4.14, 3.68, 4.27], [2.68, 5.99, 9.39], [8.26, 8.56, 9.57], [3.36, 11.1, 7.18], [5.89, 4.7, 0.89], [5.03, 8.25, 0.09], [9.29, 0.25, 6.28]]}}, "density": {"method": "The volume that VASP's r²SCAN+rVV10 gave after the learned potential's quench.", "known_error": "It was 4% from the measured density (root mean square) in 45 oxide glasses and dense films.", "g_per_cm3": 7.79}, "thermal_conductivity": {"method": "Calculated by the harmonic theory of Allen and Feldman, in r²SCAN+rVV10 without spin, by our plane-wave PAW DFT code. That relaxed the cell's atoms again at its volume, to 0.003 eV/Å, and found its force constants by perturbation theory, at 500 eV and Γ. They were interpolated to 4×4×4 wavevectors, with the long-ranged forces of the Born charges. A mode's diffusivity sums its couplings to the others by the heat flux, and we gave that sum's delta function a Gaussian's standard deviation of 1 meV, which is four spacings of the lower half of the modes. The modes have Bose–Einstein statistics, and the structure is frozen at every temperature. Anharmonicity, the long free paths of sound waves, any electrons' heat and a film's interfaces are left out.", "known_error": "It usually reads low, and it failed its check on films. For about 55 bulk oxide glasses at room temperature, it gave a median 0.8 of the measured value, and 0.65 to 1.1 for eight in ten. About a quarter of those were measured as diffusivities, which we multiplied by our own heat capacities. For 19 oxide and nitride films the median was 0.8 too, but that range was 0.5 to 1.6, and it predicted the changes between one laboratory's films no better than assuming none. In–Zn and In–Ga–Zn oxides read 0.45 to 0.75, and no oxide of Hf or Zr could be checked. Other temperatures are nearly unchecked, and the cold values can be much lower still, as Si₃N₄'s was at 100 K.", "at_300_k_w_per_m_k": 0.66, "along_x_y_and_z_at_300_k_w_per_m_k": [0.672, 0.657, 0.65], "by_temperature_w_per_m_k": {"100 K": 0.36, "150 K": 0.478, "200 K": 0.56, "250 K": 0.618, "300 K": 0.66, "400 K": 0.715, "500 K": 0.747, "600 K": 0.767}}, "dielectric_response": {"method": "Perturbation theory in r²SCAN+rVV10 by our DFT code, on a shifted 2×2×2 mesh, with the ions' part from the harmonic modes at Γ. One soft mode can dominate that part in a cell.", "known_error": "These weren't themselves checked against measurements. In 356 oxide cells both constants were a median 2% above those of a method in VASP, whose static constant erred by about 25% against measured oxides. That one was 1.6 to 1.8 times too high for five of nine films with much La or Zr, and only 0.4 to 0.6 of the four highest measured constants, those of Nb₂O₅, SrTa₂O₆, LaLuO₃ and a bismuth borate.", "electronic_dielectric_constant": 4.44, "static_dielectric_constant": 25.0, "mean_born_charges_e": {"O": -2.59, "Pb": 3.23, "Ta": 6.33}}, "run_times": ["r²SCAN+rVV10 relaxation, perturbation theory with a field and Allen–Feldman sums in our DFT code (96 atoms): 602 s on 16 vCPUs (AMD EPYC)."]}